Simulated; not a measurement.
{"formula": "C13H12Br2N4OPb", "space_group": "P-1", "property": "relaxed structure and formation energy", "method": {"name": "r²SCAN+rVV10", "program": "dft", "known_error": "On molecular and organic crystals with hydrogen in our tests, none with a Hubbard U, it put 14 formation energies 0.1 eV per atom below their measured enthalpies, and made volumes 5% too small, on average. Its competing phases and elements may have used any of our builds. Put on one zero, their energies agreed within 0.13 meV per atom in nine of ten, but about one magnetic run in fifty ended in another state."}, "notes": ["The values with spin–orbit coupling rest on a further run, with no atom moved. All the others leave it out.", "The hull is built from a list of measured and predicted phases of these elements, in the same method. Most of those were relaxed by a learned potential and then loosely by DFT, which in a few left the potential's cell as it was.", "Without spin–orbit coupling, which lowers free atoms of Tl, Pb, Bi and Po, the cohesive energy is too high.", "The formation energy leaves out zero-point energy, which matters with so much hydrogen, and in our tests those of compounds rich in N–H bonds lay 0.06 to 0.19 eV per atom below their measured enthalpies.", "An organic compound can lie far above the hull and still keep, since its bonds change only over high barriers.", "The groups are judged by their atoms' distances, and leave out bonds to metals.", "A label such as C1 counts that element's sites, in the structure's order.", "The formation energy is relative to fcc Pb, graphite, O₂ molecules, N₂ molecules, H₂ molecules and solid Br₂.", "Our list of phases has no other structure of this formula, so none was compared.", "The gap in r²SCAN+rVV10 is typically 20 to 30% too narrow, by our tests."], "values": {"formation_energy_eV_per_atom": -0.141, "energy_above_hull_meV_per_atom": 219, "cohesive_energy_eV_per_atom": 4.88, "band_gap_eV": 2.29, "gap_is_direct": true, "least_direct_gap_eV": 2.29, "density_g_per_cm3": 2.7, "volume_Å3_per_atom": 11.31, "magnetic_order": "none", "formation_energy_with_spin_orbit_eV_per_atom": -0.132, "band_gap_with_spin_orbit_eV": 2.26, "least_direct_gap_with_spin_orbit_eV": 2.27, "covalent_groups_of_non_metals_per_formula_unit": {"C13H12N4O": 1}, "dimensions_of_bonding": 2, "is_polar": false, "nearest_neighbours_Å": {"N–H": 1.02, "C–H": 1.08, "C–O": 1.24, "C–N": 1.29, "C–C": 1.38, "H–Br": 2.45, "Pb–N": 2.61}, "neighbours": {"Pb": "2 N at 2.61 and 2.69 Å, 1 O at 2.71 Å and 3 Br (1 at 2.93, 1 at 3.00 and 1 at 3.03 Å) [1 more N at 3.17 Å]", "C1 and C8": "3 C at 1.39 to 1.48 Å", "C2, C6, C7 and C12": "1 H at 1.08 to 1.09 Å, 1 N at 1.33 to 1.34 Å and 1 C at 1.39 to 1.40 Å (N–C–C 122 to 123°)", "C3": "1 N at 1.29 Å and 2 C at 1.47 and 1.50 Å", "C4": "1 O at 1.24 Å, 1 N at 1.36 Å and 1 C at 1.48 Å", "C5, C9, C11 and C13": "1 H at 1.08 Å and 2 C at 1.38 to 1.40 Å (C–C–C 119 to 120°)", "C10": "3 H at 1.09 Å and 1 C at 1.50 Å", "O": "1 C at 1.24 Å and 1 Pb at 2.71 Å (C–O–Pb 113°)", "N1 and N4": "2 C at 1.33 to 1.34 Å (119° apart) and 1 Pb at 2.61 to 2.69 Å", "N2": "1 C at 1.29 Å and 1 N at 1.37 Å (C–N–N 117°)", "N3": "1 H at 1.02 Å, 1 C at 1.36 Å and 1 N at 1.37 Å (C–N–N 118°)", "H1, H2, H3, H4, H5, H7, H8, H9, H10, H11 and H12": "1 C at 1.08 to 1.09 Å", "H6": "1 N at 1.02 Å, facing 1 Br at 2.45 Å (N–H···Br 150°)", "Br1": "1 H at 2.78 Å (bonded to another atom) and 2 Pb at 2.93 and 3.03 Å (Pb–Br–Pb 95°)", "Br2": "1 H at 2.45 Å (bonded to another atom) and 1 Pb at 3.00 Å"}, "shortest_distances_of_other_pairs_Å": {"Pb–C": 3.39}, "lowest_mixture_of_other_formulas": [{"formula": "C", "share_of_atoms": 0.379}, {"formula": "NH4Br", "space_group": "P-43m", "share_of_atoms": 0.242, "formation_energy_eV_per_atom": -0.6, "structure_is_from": "the Materials Project"}, {"formula": "NH3", "space_group": "P2_13", "share_of_atoms": 0.202, "formation_energy_eV_per_atom": -0.365, "structure_is_from": "the Materials Project"}, {"formula": "Pb3O2Br2", "space_group": "Pnma", "share_of_atoms": 0.071, "formation_energy_eV_per_atom": -1.26, "structure_is_from": "the Materials Project"}, {"formula": "NH4CH2O2N", "space_group": "Ibam", "share_of_atoms": 0.056, "formation_energy_eV_per_atom": -0.731, "structure_is_from": "the Materials Project"}, {"formula": "C3H6N6", "space_group": "P2_1/c", "share_of_atoms": 0.051, "formation_energy_eV_per_atom": -0.23}], "energy_above_that_mixture_meV_per_atom": 219}, "structure": {"cell": {"a": 8.211, "b": 8.58, "c": 10.857, "alpha": 101.19, "beta": 92, "gamma": 95.13}, "sites": [["Pb", "2i", 0.1199, 0.1652, 0.1659], ["C", "2i", 0.0111, 0.7827, 0.4332], ["C", "2i", 0.0656, 0.8576, 0.3368], ["C", "2i", 0.122, 0.6959, 0.4984], ["C", "2i", 0.1241, 0.5343, 0.7696], ["C", "2i", 0.1509, 0.2031, 0.5341], ["C", "2i", 0.1762, 0.3791, 0.9306], ["C", "2i", 0.1838, 0.0482, 0.6922], ["C", "2i", 0.2401, 0.4517, 0.8361], ["C", "2i", 0.2492, 0.1183, 0.5975], ["C", "2i", 0.2724, 0.643, 0.4354], ["C", "2i", 0.4024, 0.4324, 0.8071], ["C", "2i", 0.4172, 0.2726, 0.9639], ["C", "2i", 0.4917, 0.3415, 0.8719], ["O", "2i", 0.0204, 0.4631, 0.2025], ["N", "2i", 0.0287, 0.0596, 0.7235], ["N", "2i", 0.0779, 0.6711, 0.6067], ["N", "2i", 0.182, 0.5967, 0.672], ["N", "2i", 0.2625, 0.2927, 0.9932], ["H", "2i", 0.05, 0.3889, 0.9543], ["H", "2i", 0.1909, 0.8544, 0.308], ["H", "2i", 0.1997, 0.2589, 0.4601], ["H", "2i", 0.2433, 0.6034, 0.3349], ["H", "2i", 0.257, 0.9813, 0.7446], ["H", "2i", 0.3054, 0.6214, 0.6657], ["H", "2i", 0.3181, 0.5442, 0.4715], ["H", "2i", 0.371, 0.7405, 0.4505], ["H", "2i", 0.3749, 0.1053, 0.5734], ["H", "2i", 0.382, 0.6767, 0.1469], ["H", "2i", 0.4601, 0.4872, 0.7355], ["H", "2i", 0.4828, 0.1998, 0.0161], ["Br", "2i", 0.195, 0.8747, 0.9956], ["Br", "2i", 0.4505, 0.1865, 0.2972]], "relaxed_in": "r²SCAN+rVV10", "before_relaxation": {"source": "a measured one from the Crystallography Open Database", "space_group": "P-1", "cell": {"a": 8.204, "b": 8.71, "c": 10.952, "alpha": 100.39, "beta": 92.09, "gamma": 94.89}, "sites": [["Pb", "2i", 0.121, 0.1596, 0.1619], ["C", "2i", 0.0109, 0.7835, 0.4342], ["C", "2i", 0.0676, 0.86, 0.3401], ["C", "2i", 0.1224, 0.6969, 0.5009], ["C", "2i", 0.1226, 0.5361, 0.7704], ["C", "2i", 0.1513, 0.2049, 0.5358], ["C", "2i", 0.1739, 0.377, 0.9286], ["C", "2i", 0.1826, 0.0492, 0.6926], ["C", "2i", 0.2389, 0.4516, 0.8365], ["C", "2i", 0.2497, 0.1212, 0.6001], ["C", "2i", 0.2711, 0.6398, 0.4388], ["C", "2i", 0.4022, 0.4357, 0.8096], ["C", "2i", 0.4165, 0.2734, 0.9625], ["C", "2i", 0.4913, 0.3449, 0.8736], ["O", "2i", 0.0213, 0.4609, 0.2026], ["N", "2i", 0.0258, 0.0575, 0.7212], ["N", "2i", 0.0776, 0.6756, 0.6088], ["N", "2i", 0.1827, 0.5991, 0.6744], ["N", "2i", 0.2606, 0.29, 0.991], ["H", "2i", 0.0631, 0.3883, 0.9479], ["H", "2i", 0.1782, 0.8531, 0.3186], ["H", "2i", 0.1945, 0.2539, 0.4716], ["H", "2i", 0.2374, 0.5665, 0.3614], ["H", "2i", 0.2502, 0.9923, 0.7369], ["H", "2i", 0.285, 0.5915, 0.6544], ["H", "2i", 0.3328, 0.5864, 0.4943], ["H", "2i", 0.3404, 0.7291, 0.4201], ["H", "2i", 0.3611, 0.1133, 0.5814], ["H", "2i", 0.3975, 0.6681, 0.1434], ["H", "2i", 0.4513, 0.4864, 0.7484], ["H", "2i", 0.4781, 0.2099, 0.0052], ["Br", "2i", 0.1959, 0.8781, 0.9986], ["Br", "2i", 0.4449, 0.1833, 0.2939]]}}, "measured": ["Measured at 110 K: a = 8.204 Å, b = 8.710 Å, c = 10.952 Å, α = 100.39°, β = 92.09° and γ = 94.89° (Mahmoudi et al., RSC Adv., 2016; COD 7225560). The relaxed volume is 2.6% smaller. In the measured cell, the relaxed fractional coordinates put every atom but H within 0.07 Å of its measured place, and every H within 0.48 Å. A measured place of H is often rough, above all where it was found with X-rays, which hardly see H and put it too near the atom that it is bonded to."], "notes_on_the_results": {"notes": ["DFT reaches this structure both by itself and after a learned potential has taken the relaxation's first steps. No distortion of lower symmetry was looked for, except any that an order of spins or orbitals brings, so the crystal may be unstable against one.", "Through its 1 O, 2 N and 3 Br, Pb shares an edge with 1 Pb. That count leaves out C.", "The strongest bonds, judged by their lengths, form layers, and the shortest contact between those is H–H at 2.42 Å. Between atoms other than H it is N–Br at 3.37 Å.", "No moments survive from a start with parallel spins.", "The band gap is direct, at the zone-boundary point k = (0.5, 0, 0). The valence bands are as high at the zone-boundary point k = (0.5, −0.5, 0), to within 0.01 eV. The conduction bands are as low at a point near k = (−0.37, 0.19, 0.04), to within 0.01 eV. Here k is in the reciprocal axes of the conventional cell."]}, "run_times": {"relaxation_and_ground_state": ["The learned potential PET-MAD, first guess at the structure, which DFT may not use (66 atoms): 51 s on 4 vCPUs (AMD EPYC).", "r²SCAN+rVV10 single point, 3 runs (66 atoms, 12 k-points): from 9 s to 20 s (spin-polarised) on 16 vCPUs (AMD EPYC), summing to 48 s.", "r²SCAN+rVV10 relaxation, 3 runs (66 atoms): from 41 s (60 k-points, 2 steps) to 58 s (12 k-points, 16 steps) on 16 vCPUs (AMD EPYC), summing to 2.4 min.", "r²SCAN+rVV10 single point with band energies, 3 runs (66 atoms, 18 k-points): from 25 s (bands at 15 k-points) to 28 s (bands at 46 k-points) on 16 vCPUs (AMD EPYC), summing to 80 s.", "r²SCAN+rVV10+SOC single point with band energies (66 atoms, 12 k-points, bands at 14 k-points): 58 s on 16 vCPUs (AMD EPYC).", "Together these used 91 vCPU-minutes."]}}